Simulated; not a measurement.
{"reaction": "GaBr3(NH3) → GaBr3 + NH3", "what": "Loss of NH3 from amminetribromogallium as a neutral molecule, in the gas", "ligands": {"NH3": "ammine"}, "about": "Each species is calculated as one uncharged molecule in vacuum, in its lowest form found, whatever its form in a real solid, liquid or vapour. Molecules are chosen to fill series, and some have never been made.", "series": ["Loss of NH3 from MBr3(NH3) as a neutral molecule, in the gas", "Loss of L from GaBr3L as a neutral molecule, in the gas", "Loss of NH3 from Ga(NH3)Z3 as a neutral molecule, in the gas"], "method": {"program": "The DFT code, in Gaussian basis sets, with all electrons and scalar relativity (X2C).", "structures": "Shapes, conformers and spins were searched with the learned potential OrbMol-v2. The lowest few of each spin were then relaxed in PBE0-D3(BJ), which also gave the harmonic vibrations. That used x2c-TZVPPall on C and H, and the energies' basis on other atoms.", "energies": "Single points on those structures, each with a search for lower electronic states, in x2c-TZVPPall (quadruple zeta from K on) with added diffuse functions, and with no counterpoise correction. Open shells are unrestricted, and so is a singlet where that lowers it. Each species has the spin that is lowest in ωB97M-V, which is the main method. ωB97M(2) is a double hybrid.", "CCSD(T)": "On restricted Hartree–Fock orbitals, in x2c-TZVPPall, plus MP2's change on going to x2c-QZVPPall with added diffuse functions. Hf to Hg instead have cc-pwCVTZ-PP and cc-pwCVQZ-PP, with core potentials. The valence is correlated, with any shells just under it, and the rest is frozen. It isn't extrapolated to a complete basis.", "thermal_terms": "An ideal gas at 1 bar, of rigid rotors with PBE0-D3(BJ)'s unscaled harmonic vibrations. The entropy of modes under about 100 cm⁻¹ is damped by Grimme's formula. Only one conformer counts, so entropies and free energies of floppy molecules are rough. All the methods share these terms, and the spin–orbit shift.", "charges_and_bond_orders": "Intrinsic charges and spin populations come from the DFT code's own form of intrinsic atomic orbitals, and bond orders are Wiberg–Mayer indices in similar orbitals.", "spin_orbit_coupling": "Only degenerate radicals' first-order lowering is counted, from their PBE0 orbitals, or for a free atom from the DFT code's built-in PBE atom."}, "check_against_measurements": "On 25 measured binding enthalpies of neutral ligands (mostly CO on transition metals, and amines and ethers on group 13), ωB97M-V is off by a mean of 13 kJ/mol (12%), and misses the marks that were set beforehand. Its changes between like molecules are 52% off, and 23 of the 27 clear ones have the right sign. The other methods' mean errors are PBE0-D3(BJ) 14% (a miss), r²SCAN-D4 17% (a miss), ωB97M(2) 27% (a miss), CCSD(T) 9.9% on 18. CCSD(T)'s leaves out 2 cases with a free Cu atom or opposed spins, withheld by a rule made after this check showed that such values can be far off.", "check_of_the_search": "Of 139 random reactions that were searched again, with 2.5 times the effort and other random starts, 0 of 263 species and 2 of 32 saddles came out over 4 kJ/mol lower. The largest fall in a barrier was 41 kJ/mol (13%). The reaction enthalpies moved by a mean of 0.1 kJ/mol (0.04%). That leaves out 1 whose repeat hadn't ended.", "products_less_reactants": {"enthalpy_at_298_K_kJ_per_mol": {"ωB97M-V": 118.6, "PBE0-D3(BJ)": 119.3, "r²SCAN-D4": 120.0, "ωB97M(2)": 121.1, "CCSD(T)": 120.8}, "agreement": "The 5 values agree on its sign. They span 2 kJ/mol, or 2% of ωB97M-V's.", "its_parts_kJ_per_mol": {"ωB97M-V electronic energy": 128.5, "spin–orbit shift": 0.0, "PBE0-D3(BJ) zero-point energy": -12.1, "heating to 298 K": 2.2}, "PBE0-D3(BJ)_entropy_at_298_K_J_per_mol_K": 134, "ωB97M-V_Gibbs_energy_at_1_bar_kJ_per_mol": {"298 K": 79, "500 K": 50, "700 K": 22}, "D3(BJ)_dispersion's_part_of_PBE0's_value_kJ_per_mol": 10.1}, "the_broken_bond_in_PBE0-D3(BJ)": {"ligand": "NH3", "distances_Å": {"Ga–N": 2.066}, "bond_order": 0.44, "relaxed_force_constant_N_per_m": 119, "ligand's_intrinsic_charge_e": 0.29, "ligand's_Bader_charge_e": 0.16, "electronic_energy_to_part_the_unrelaxed_fragments_kJ_per_mol": 153, "their_relaxation_afterwards_kJ_per_mol": {"the rest": -23, "the ligand": -1}}, "ceilings_on_the_rate": {"method": "A rough ceiling, as no path was searched: the equilibrium constant, times the rate at which the two products would rejoin if every collision of hard spheres 5 Å across did so, and at most kT/h. A barrier to rejoining, a change of spin or the need to line up makes the real rate lower, perhaps by powers of ten. It's the forward rate alone, in the high-pressure limit, so a small molecule at a reactor's pressure can be far slower, and a surface far faster. The rates aren't checked against measurements, and an error of 10 kJ/mol changes one 8-fold at 300 °C. The methods share their entropies, whose error can be tenfold too, and isn't in the spread.", "200 °C": {"log10_of_the_rate_per_s": {"ωB97M-V": 4.0, "PBE0-D3(BJ)": 4.0, "r²SCAN-D4": 3.9, "ωB97M(2)": 3.8, "CCSD(T)": 3.8}, "spread_across_methods_in_powers_of_ten": 0.3, "in_ωB97M-V": {"set_by": "the products' parting", "ΔH_kJ_per_mol": 117, "log10_of_the_prefactor_of_exp(−ΔH/RT)_per_s": 17.0}}, "300 °C": {"log10_of_the_rate_per_s": {"ωB97M-V": 6.3, "PBE0-D3(BJ)": 6.3, "r²SCAN-D4": 6.2, "ωB97M(2)": 6.1, "CCSD(T)": 6.1}, "spread_across_methods_in_powers_of_ten": 0.2, "in_ωB97M-V": {"set_by": "the products' parting", "ΔH_kJ_per_mol": 116, "log10_of_the_prefactor_of_exp(−ΔH/RT)_per_s": 16.9}}, "400 °C": {"log10_of_the_rate_per_s": {"ωB97M-V": 7.9, "PBE0-D3(BJ)": 7.9, "r²SCAN-D4": 7.8, "ωB97M(2)": 7.7, "CCSD(T)": 7.7}, "spread_across_methods_in_powers_of_ten": 0.2, "in_ωB97M-V": {"set_by": "the products' parting", "ΔH_kJ_per_mol": 115, "log10_of_the_prefactor_of_exp(−ΔH/RT)_per_s": 16.8}}}, "species": [{"species": "GaBr3(NH3)", "name": "amminetribromogallium", "formula": "H3Br3GaN", "spin": "singlet", "starts_relaxed": {"by the learned potential": 32, "by DFT, until clearly higher": 4}, "in_PBE0-D3(BJ)": {"bonds_to_the_centre": [{"ligand": "Br", "count": 3, "distances_Å": {"Ga–Br": 2.296}, "bond_order": 0.93, "relaxed_force_constant_N_per_m": 184, "ligand's_intrinsic_charge_e": -0.3}, {"ligand": "NH3", "count": 1, "distances_Å": {"Ga–N": 2.066}, "bond_order": 0.44, "relaxed_force_constant_N_per_m": 119, "ligand's_intrinsic_charge_e": 0.29}], "angles_degrees": {"Br–Ga–Br": [117], "Br–Ga–N": [100]}, "centre's_charge_e": {"intrinsic": 0.6, "Bader": 1.49}, "dipole_moment_D": 5.8, "highest_filled_level_eV": -7.96, "orbital_gap_eV": 6.57, "zero_point_energy_kJ_per_mol": 109.8, "entropy_at_298_K_J_per_mol_K": 413, "strongest_harmonic_infrared_bands_[cm⁻¹,km/mol]": [[314, 111], [680, 90], [1250, 195], [1640, 57], [3609, 89]], "atoms_Å": "Ga 0.000 0.000 0.000; Br 0.787 -0.600 -2.072; Br -0.450 2.228 0.326; Br -1.376 -1.502 1.060; N 1.719 -0.205 1.129; H 2.480 0.318 0.708; H 1.989 -1.181 1.185; H 1.567 0.144 2.069"}}, {"species": "GaBr3", "name": "gallium tribromide", "formula": "Br3Ga", "spin": "singlet", "starts_relaxed": {"by the learned potential": 16, "by DFT, until clearly higher": 3}, "in_PBE0-D3(BJ)": {"bonds_to_the_centre": [{"ligand": "Br", "count": 3, "distances_Å": {"Ga–Br": 2.251}, "bond_order": 1.05, "relaxed_force_constant_N_per_m": 221, "ligand's_intrinsic_charge_e": -0.2}], "angles_degrees": {"Br–Ga–Br": [120]}, "centre's_charge_e": {"intrinsic": 0.61, "Bader": 1.4}, "dipole_moment_D": 0.0, "highest_filled_level_eV": -8.67, "orbital_gap_eV": 6.29, "zero_point_energy_kJ_per_mol": 7.2, "entropy_at_298_K_J_per_mol_K": 355, "strongest_harmonic_infrared_bands_[cm⁻¹,km/mol]": [[111, 4], [349, 129]], "atoms_Å": "Ga 0.000 0.000 0.000; Br 0.598 -1.378 -1.676; Br -0.030 2.226 -0.329; Br -0.569 -0.849 2.005"}}, {"species": "NH3", "name": "ammonia", "formula": "H3N", "smiles": "N", "spin": "singlet"}], "run_times": ["search over shapes, conformers and spins, with the learned potential OrbMol-v2, 3 runs (4 to 8 atoms): 11 to 55 s each on 4 vCPUs (AMD EPYC, Intel Xeon).", "PBE0-D3(BJ) relaxations and vibrations, in the DFT code, 3 runs (4 to 8 atoms): 7 to 821 s each on 4 vCPUs (AMD EPYC).", "single points in four functionals, with PBE0's charges and bond orders, in the DFT code, 3 runs (4 to 8 atoms): 15 to 130 s each on 4 vCPUs (AMD EPYC).", "CCSD(T) in a triple-zeta basis, and MP2 in a quadruple-zeta one, in the DFT code, 2 runs (4 to 8 atoms): 26 to 103 s each on 16 vCPUs (AMD EPYC).", "CCSD(T) in a triple-zeta basis, and MP2 in a quadruple-zeta one, in the DFT code (4 atoms): 3 s on 4 vCPUs (AMD EPYC).", "PBE0-D3(BJ) single points of the two unrelaxed fragments, in the DFT code (4 atoms): 15 s on 4 vCPUs (AMD EPYC)."]}